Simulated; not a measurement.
{"subject": "Segregation of Si in place of Al to the Σ3 (111)[1-10] symmetric tilt boundary of RuAl (CsCl type)", "series": ["Guests in place of Al at the Σ3 (111)[1-10] symmetric tilt boundary of RuAl (CsCl type), in which the guest changes", "Si in place of Al at the grain boundaries of RuAl (CsCl type), in which the boundary changes"], "method": "Plane-wave PAW r²SCAN, at a cutoff of 450 eV, with no spin–orbit coupling, zero-point energy or entropy. The periodic cell has 112 sites and one guest for every 0.62 nm² of the boundary, 8.4 Å from its images. Its size is fixed, and its second boundary, whose atoms are held, is 12.5 Å away. The learned potential PET-MAD proposed forms at the boundary from 20 starts. r²SCAN relaxed 2 of those forms, mostly the likeliest to be lowest. The perfect crystal, in a cell of 128 sites, was searched likewise. Throughout, the perfect crystal included, the guest replaces one Al atom. It may prefer another sort of site, which isn't compared here. A guest beside a vacancy wasn't tried, and a large one may lie lower there. Relaxations ran to 0.015 eV/Å, looser than the program's default, on 6 k-points with a Gaussian smearing of 0.25 eV. Each energy is a single point on 39 k-points, at a smearing of 0.15 eV, with a search for lower electronic states, extrapolated to no smearing. In those the program solves a few k-points and interpolates to the rest, which isn't its default, and the search's trials take a coarser mesh. The other cells' meshes are about as dense. The other methods are such single points on r²SCAN's lowest structures, scaled to their own volume of RuAl: PBEsol (360 eV, lengths × 0.9975) and RPBE (360 eV, lengths × 1.0131). Neighbours are an element's atoms up to 1.25 times as far as its nearest. A segregation energy is a form's energy less that of the guest's lowest form in the perfect crystal, so a negative one means that the boundary binds it. Whether the guest would dissolve or precipitate isn't tested.", "known_errors": "In our tests on 6 cases in conducting compounds, twice the area moved the lowest segregation energy by 0.03 eV on average (3% of the mean size, and at most 0.05 eV), and the change in the work of separation by 0.02 eV on average (2% of the mean size, and at most 0.03 eV). Harder searches on other potentials found a form over 0.05 eV lower, in the bulk or at the boundary, in 1 of 20 random cases, and on the faces in 1 of 20. The wider cells were of NiAl, RuAl and TiN, the searches were in those, ZrN and TaN, and neither had a silicide or an antisite.", "lab_check": "Too few measurements could be compared to pass or fail our segregation energies in conducting compounds. Against the only one, a loosely measured free energy in NiAl, r²SCAN bound the guest too strongly, by 438% of the measured size.", "clean_boundary": {"method": "r²SCAN", "crystal": "CsCl type", "sigma": 3, "disorientation_deg": 60.0, "energy_J_m2": 1.557, "excess_volume_A": 0.43, "work_of_separation_J_m2": 4.41, "roomiest_hole_radius_A": 2.08, "roomiest_hole_radius_in_the_bulk_A": 1.67, "repeat_in_coincidence_cells": 1, "found_by": "A search of 1,140 trials on interatomic potentials, ranked by the learned PET-MAD, varied the grains' slide, the boundary's number of atoms and its repeat, at the crystal's composition. r²SCAN relaxed the lowest candidates, and this is the lowest of those that ended soundly, or the simplest that ties with it."}, "in_the_perfect_crystal": [{"form": "in place of Al", "r²SCAN": {"site_without_the_guest": {"neighbours": "8 Ru at a mean 2.58 Å and 6 Al at a mean 2.98 Å", "Voronoi_volume_A3": 13.3}, "guest_to_neighbours_A": {"Ru": [2.52, 2.52, 2.52, 2.53, 2.53, 2.53, 2.53, 2.53], "Al": [3.02, 3.02, 3.02, 3.02, 3.02, 3.02]}, "guest_Voronoi_volume_A3": 12.7, "largest_move_of_the_host_A": 0.06, "guest_Bader_charge_e": 0.58}}], "at_the_boundary": [{"form": "in place of Al, 2.0 Å from the plane (the tightest site)", "such_places_per_nm2": 12.98, "r²SCAN": {"site_without_the_guest": {"neighbours": "7 Ru at a mean 2.54 Å and 6 Al at a mean 3.08 Å", "Voronoi_volume_A3": 14.4}, "guest_to_neighbours_A": {"Ru": [2.4, 2.46, 2.46, 2.46, 2.51, 2.51, 2.51], "Al": [2.99, 2.99, 3.0, 3.23, 3.23, 3.24]}, "guest_Voronoi_volume_A3": 13.8, "largest_move_of_the_host_A": 0.09, "guest_Bader_charge_e": 0.64, "segregation_energy_eV": 0.06}}, {"form": "in place of Al, on the plane (the roomiest site)", "such_places_per_nm2": 6.49, "r²SCAN": {"site_without_the_guest": {"neighbours": "8 Ru at a mean 2.68 Å and 6 Al at a mean 3.12 Å", "Voronoi_volume_A3": 15.8}, "guest_to_neighbours_A": {"Ru": [2.52, 2.52, 2.66, 2.66, 2.66, 2.66, 2.67, 2.67], "Al": [3.15, 3.16, 3.16, 3.16, 3.16, 3.17]}, "guest_Voronoi_volume_A3": 15.4, "largest_move_of_the_host_A": 0.09, "guest_Bader_charge_e": 0.39, "segregation_energy_eV": 0.94}}], "lowest_form": {"segregation_energy_eV": {"r²SCAN": 0.06, "PBEsol": 0.09, "RPBE": 0.05}, "agreement": "In r²SCAN and PBEsol the guest prefers the bulk. In RPBE the value is within 0.05 eV of zero. They span 0.04 eV, or 44% of the largest."}, "cohesion": {"method": "The cell is parted at a weak cut, though not the weakest, by 13 Å of vacuum, with a dipole correction, and relaxed. The change in the work of separation is the guest's energy on the faces less that in its lowest form at the boundary (Rice and Wang's measure), so a positive one strengthens it and a negative one embrittles it. This is ideal brittle parting, with no plasticity, and it matters only as far as the guest gathers there. r²SCAN relaxed 4 of the potential's forms on the faces.", "lab_check": "Too few measurements could be compared to pass or fail our changes to cohesion in conducting compounds. r²SCAN had the right sign for 0 of 2 guests that mechanical tests find to strengthen NiAl's boundaries, or for 2 of 2 with the guest left where the cut finds it. No other compound was checked.", "doubts": ["Some of these results are doubtful; see the notes after them."], "with_the_guest_in_its_lowest_form_on_or_just_under_either_face": {"form": "in place of Al, 0.8 Å beneath the outermost plane of a face that ends in Ru, though open to the vacuum", "r²SCAN": {"site_without_the_guest": {"neighbours": "7 Ru at a mean 2.53 Å and 3 Al at a mean 3.00 Å"}, "guest_to_neighbours_A": {"Ru": [2.37, 2.4, 2.41, 2.43, 2.46, 2.51, 2.56], "Al": [2.89, 2.99, 3.07]}, "largest_move_of_the_host_A": 0.21, "guest_Bader_charge_e": 0.69, "change_in_work_function_eV": 0.05, "segregation_energy_eV": -0.35}, "change_in_work_of_separation_eV_per_guest": {"r²SCAN": -0.42, "PBEsol": -0.52, "RPBE": -0.48}, "at_this_coverage": {"r²SCAN": {"J_m2": -0.11, "percent_of_the_clean_work": -2.5}}, "agreement": "The methods agree on the sign. In r²SCAN, PBEsol and RPBE it lowers the work of this parting, which may not be the easiest. They span 0.10 eV, or 19% of the largest."}, "with_the_guest_left_where_that_cut_finds_it": "the same form", "notes_on_the_results": {"doubts": ["In r²SCAN, PBEsol and RPBE, on the faces, the cell without the guest is magnetic, and the guest can change its moments.", "So its faces are metastable, and the value of a guest that disturbs them is unsure by up to about 0.8 eV."]}}, "structure": {"about": "The lowest form at the boundary, relaxed in r²SCAN, in Å, from the guest outwards. The boundary is normal to z.", "cell": [[8.437, 0.0, 0.0], [4.219, 7.307, 0.0], [0.0, 0.0, 24.968]], "atoms": "Si 0.00 0.00 0.00; Ru 0.00 0.00 -2.40; Ru 0.00 -2.40 -0.55; Ru -2.08 1.20 -0.55; Ru 2.08 1.20 -0.55; Ru -2.04 -1.18 0.89; Ru 2.04 -1.17 0.89; Ru 0.00 2.35 0.89; Al -2.13 -1.23 -1.70; Al 2.13 -1.23 -1.70; Al 0.00 2.47 -1.70; Al 0.00 -2.47 2.09; Al -2.14 1.24 2.09; Al 2.14 1.24 2.09; Al 0.00 0.00 4.02; Ru 2.11 -1.22 3.21; Ru 0.00 2.44 3.21; Ru -2.11 -1.22 3.21; Al 0.00 -2.43 -3.30; Al -2.11 1.22 -3.30; Al 2.11 1.22 -3.30; Al -2.11 -3.65 0.12; Al -4.22 0.00 0.12; Ru -2.10 -1.22 -4.18; Ru 0.00 2.43 -4.18; Ru 2.11 -1.22 -4.18; Ru 4.22 0.01 -2.42; Ru 2.11 3.65 -2.42; Ru -4.22 -2.43 -0.52; Ru 4.22 2.44 0.90; Al 0.00 0.00 -5.07; Al 4.22 2.44 -1.67; Ru 0.00 -2.43 4.69; Ru -2.11 1.22 4.69; Ru 2.11 1.22 4.69; Al -4.22 -2.43 2.06; Al -2.11 -3.65 4.02; Al -4.22 0.00 4.03; Ru 4.22 2.44 3.24; Al -4.22 -2.43 -3.30; Al 2.11 -1.22 5.81; Al 0.00 2.44 5.81; Al -2.11 -1.22 5.81; Ru -2.11 1.22 -5.93; Ru 2.11 1.22 -5.93; Ru 0.00 -2.44 -5.93; Ru 4.22 2.44 -4.17; Ru 0.00 0.00 6.56; Al -2.11 3.65 -5.06; Al 2.11 3.65 -5.05; Al -4.22 0.00 -5.05; Ru -4.22 -2.43 4.68; Al 0.00 2.43 -6.67; Al -2.11 -1.22 -6.67; Al 2.11 -1.22 -6.67; Al -6.32 -3.65 0.12; Al 4.22 2.44 5.82; Ru -4.22 -2.44 -5.93; Ru 6.33 3.65 -2.42; Ru 2.11 -3.65 6.56; Ru -2.11 -3.65 6.56; Ru 4.22 0.00 6.56; Ru 0.00 0.00 -7.81; Al 0.00 -2.43 7.43; Al 2.11 1.22 7.43; Al -2.11 1.22 7.43; Al 4.22 2.43 -6.66; Al -6.32 -3.65 4.02; Ru 0.00 2.44 8.30; Ru 2.11 -1.22 8.30; Ru -2.11 -1.22 8.30; Al -2.11 1.22 -8.46; Al 2.11 1.22 -8.46; Al 0.00 -2.44 -8.46; Ru 2.11 3.65 -7.81; Ru -2.11 3.65 -7.81; Ru -4.22 0.00 -7.81; Al -4.22 -2.43 7.43; Al 0.00 0.00 9.19; Ru 0.00 2.43 -9.26; Ru -2.11 -1.22 -9.26; Ru 2.11 -1.22 -9.26; Ru 4.22 2.44 8.31; Al -4.22 -2.44 -8.46; Al -2.11 3.65 9.19; Al 2.11 3.65 9.19; Al -4.22 0.00 9.19; Ru -2.11 1.22 10.06; Ru 2.11 1.22 10.06; Ru 0.00 -2.44 10.06; Al 0.00 0.00 -10.42; Ru 4.22 2.43 -9.26; Al 0.00 2.43 10.80; Al 2.11 -1.22 10.80; Al -2.11 -1.22 10.80; Ru -4.22 -2.44 10.06; Al -2.11 3.65 -10.42; Al 2.11 3.65 -10.42; Al -4.22 0.00 -10.42; Ru 0.00 2.43 -11.58; Ru -2.11 -1.22 -11.58; Ru 2.11 -1.22 -11.58; Al 4.22 2.43 10.80; Ru 0.00 0.00 11.93; Ru 4.22 2.43 -11.58; Al -2.11 1.22 -12.38; Al 2.11 1.22 -12.38; Al 0.00 -2.44 -12.38; Ru 2.11 3.65 11.93; Ru -2.11 3.65 11.93; Ru -4.22 0.00 11.93; Al -4.22 -2.44 -12.38"}, "run_times": ["relaxations with the learned potential PET-MAD, which propose the guest's sites, 3 runs (112 to 128 atoms): 38 to 131 s each on 16 vCPUs (AMD EPYC).", "r²SCAN relaxation, 12 runs (112 to 128 atoms): 88 to 1,408 s each on 8 vCPUs (AMD EPYC, Intel Xeon).", "r²SCAN single point, with a search for lower electronic states, in the DFT code (128 atoms): 162 s on 16 vCPUs (AMD EPYC).", "r²SCAN single point, with a search for lower electronic states, in the DFT code, 3 runs (112 to 128 atoms): 28 to 81 s each on one H200.", "PBEsol stresses of the perfect crystal, for its lattice, in the DFT code (2 atoms): 5 s on 16 vCPUs (AMD EPYC).", "PBEsol single point, with a search for lower electronic states, in the DFT code (128 atoms): 84 s on 16 vCPUs (AMD EPYC).", "PBEsol single point, with a search for lower electronic states, in the DFT code, 3 runs (112 to 128 atoms): 17 to 37 s each on one H200.", "RPBE stresses of the perfect crystal, for its lattice, in the DFT code (2 atoms): 5 s on 16 vCPUs (AMD EPYC).", "RPBE single point, with a search for lower electronic states, in the DFT code (128 atoms): 141 s on 16 vCPUs (AMD EPYC).", "RPBE single point, with a search for lower electronic states, in the DFT code (128 atoms): 21 s on one H100.", "r²SCAN single point, with a search for lower electronic states, in the DFT code, 3 runs (112 atoms): 793 to 947 s each on 8 vCPUs (AMD EPYC, Intel Xeon).", "PBEsol single point, with a search for lower electronic states, in the DFT code, 2 runs (112 atoms): 312 to 419 s each on 8 vCPUs (AMD EPYC, Intel Xeon).", "RPBE single point, with a search for lower electronic states, in the DFT code, 2 runs (112 atoms): 357 to 435 s each on 8 vCPUs (AMD EPYC, Intel Xeon).", "RPBE single point, with a search for lower electronic states, in the DFT code, 2 runs (112 atoms): 56 s each on one H200."]}